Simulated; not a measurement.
{"formula": "RuPdCuGe", "space_group": "F-43m", "property": "Bader charges", "method": {"name": "r²SCAN, with Bader's analysis of the density", "program": "our DFT code", "known_error": "In our tests on over 100 crystals, our DFT code's and VASP's mean charges of an element differed by 0.01 e in the median, and by about 0.3 e at most, in perchlorates, where our DFT code's match a calculation with all the electrons."}, "notes": ["A Bader charge is not an oxidation state: in a salt it's usually smaller, and in an alloy it also counts how the atoms share the space.", "Our own script averages the atoms' charges, and gives any maximum of the density on a bond between two like atoms of a non-metal or metalloid to those atoms.", "Electrons between the atoms, as in an electride, count as an atom's unless the density has a maximum there."], "values": {"mean_charges_e": {"Ru": -0.26, "Pd": -0.36, "Cu": 0.23, "Ge": 0.39}, "mean_basin_volumes_Å3": {"Ru": 15.5, "Pd": 15.0, "Cu": 10.4, "Ge": 12.5}}, "structure": {"cell": {"a": 5.976}, "sites": [["Ru", "4a", 0, 0, 0], ["Pd", "4b", 0.5, 0.5, 0.5], ["Cu", "4c", 0.25, 0.25, 0.25], ["Ge", "4d", 0.75, 0.75, 0.75]], "relaxed_in": "r²SCAN", "starting_structure": "a calculated one from the Alexandria database"}, "ground_state": {"method": "r²SCAN", "program": "our DFT code", "energy_above_hull_meV_per_atom": 96, "magnetic_order": "none"}, "run_times": {"this_property": ["Our DFT code, r²SCAN single point with Bader charges (4 atoms, 16×16×16 k-mesh): 33 s on 4 vCPUs (Intel Xeon)."]}}